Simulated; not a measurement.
{"formula": "TiNbGa6", "space_group": "P4/mmm", "property": "optical response and colour of a metal", "method": {"name": "r²SCAN", "program": "dft", "known_error": "In our tests on 21 metals, its reflectance near 633 nm missed the measured one by 4 percentage points in the median, but by 19 to 28 in copper, TiN and AuAl₂, and in an earlier test by 38 in VN."}, "notes": ["The spectrum is that of independent particles, without local fields or spin–orbit coupling. The free electrons' damping isn't calculated, but taken as 0.1 eV. The transitions between bands are smeared by 0.1 eV, and their lifetimes, which would smooth peaks and dips, are left out.", "A reflectance is a flat surface's at normal incidence, and the colour is that of its mirror reflection in daylight. They and ε are means over polarisations. The film is free-standing and has that mean ε, and the sunlight is AM1.5G. The sphere is far smaller than the wavelength, and a value for a range is a mean over photon energy.", "The lowest plasmon is taken as the first energy at which ε₁ rises through zero with an ε₂ under 2, or under 5 if that zero is sharp. The strongest peak of energy loss can lie far higher. Over 8 eV ε₁ often grazes zero, so the plasmon can be many eV wide, and another zero could have counted. Its energy hasn't been tested against measurement."], "structure": {"cell": {"a": 3.771, "c": 8.745}, "sites": [["Ti", "1a", 0, 0, 0], ["Nb", "1d", 0.5, 0.5, 0.5], ["Ga", "1b", 0, 0, 0.5], ["Ga", "1c", 0.5, 0.5, 0], ["Ga", "4i", 0, 0.5, 0.2474]], "relaxed_in": "r²SCAN", "starting_structure": "a guess, made by putting other elements into another crystal's structure, and relaxing or resizing it with learned potentials"}, "values": {"unscreened_plasma_energy_of_free_electrons_eV": 3.19, "least_unscreened_plasma_energy_over_polarisations_eV": 2.98, "polarisation_of_plasmon_and_onset": "none, as they are those of the mean ε", "lowest_plasmon_eV": 15.77, "interband_onset_eV": null, "reflectance_percent": {"450 nm": 58, "550 nm": 53, "633 nm": 50, "650 nm": 50}, "permittivity_at_633_nm": {"ε1": 17, "ε2": 21}, "interband_ε2": {"0.5 eV": 36, "0.75 eV": 20, "1 eV": 16, "1.25 eV": 16, "1.5 eV": 24, "2 eV": 20, "3 eV": 35, "5 eV": 17}, "colour_CIELAB": {"L*": 78, "a*": -1, "b*": -5, "C*": 5}, "sunlight_absorbed_by_an_opaque_piece_percent": 47, "daylight_through_a_10_nm_film_percent": 16, "width_of_hyperbolic_range_eV": 0.0, "absorption_of_a_small_sphere_in_water_um2_per_um3": {"400 to 700 nm": 6.1, "700 to 1350 nm": 3.0}, "mean_interband_ε2_from_800_to_2500_nm": 21}, "ground_state": {"method": "r²SCAN", "program": "dft", "energy_above_hull_meV_per_atom": 0, "magnetic_order": "none"}, "notes_on_the_results": {"notes": ["The free electrons' plasma energy is 3.19 eV (3.3 across c and 3.0 along c). The mean ε₁ first rises through zero at 0.67 eV, but with an ε₂ of 28 that is too damped to count as a plasmon. The lowest zero that is sharp, or has little loss, is the plasmon at 15.77 eV.", "Up to 8 eV, the mean ε₂ of the transitions between bands has local peaks of 37 at 0.4 eV, 25 at 1.6 eV and 37 at 2.9 eV. It is already over 1 at 0.3 eV, the lowest energy that is looked at, so no onset is given. A clear window, in which it stays under 1 just above the plasmon, is looked for only where the plasmon lies under 5 eV.", "At 633 nm, depending on the polarisation, it reflects 48% across c and 53% along c, a contrast of 5 points.", "Between 0.5 and 5 eV, a small sphere of it in water absorbs with its most prominent peak at 0.76 eV, where its cross-section for each volume is 3.2 μm² per μm³ and ε is 4.2 + 17i for the polarisation that absorbs most. By 5 eV that cross-section has risen further, to 28. The sphere's plasmon needs ε₁ near −3.5 and a small ε₂.", "From 3.67 eV to 4.47 eV, ε₁ is negative for one polarisation and positive for another, and that is the widest of several such stretches. But to count as hyperbolic it has to be larger in size than ε₂ in both, and no such range is 0.05 eV wide. Within that stretch it comes nearest at 4.08 eV, where ε is −6.0 + 24i across c and 4.8 + 19i along c."]}, "run_times": {"this_property": ["r²SCAN single point with independent-particle optics (8 atoms, 486 k-points, 101 bands, k·p interpolation between the k-points): 52 s on 4 vCPUs (AMD EPYC)."]}}